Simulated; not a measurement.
{"formula": "Al2BiAs", "space_group": "I-42d", "property": "relaxed structure and formation energy", "method": {"name": "r²SCAN+rVV10", "program": "our DFT code", "known_error": "On compounds with a large volume per atom in our tests, it missed measured formation enthalpies by 0.06 eV per atom and volumes by 1.7% on average. Its competing phases and elements may have used one too. Put on one zero, their energies agreed within 0.13 meV per atom in nine of ten, but about one magnetic run in fifty ended in another state."}, "notes": ["A learned potential took the relaxation's first steps, and DFT finished it. No distortion of lower symmetry was looked for, except any that an order of spins or orbitals brings, so the crystal may be unstable against one.", "The values with spin–orbit coupling rest on a further run, with no atom moved. All the others leave it out. In our tests on six compounds, our DFT code and VASP differed by 0.01 eV per atom on average in the coupling's effect on the formation energy.", "The hull is built from a list of measured and predicted phases of these elements, in the same method. Most of those were relaxed by a learned potential and then loosely by DFT, which in a few left the potential's cell as it was.", "Without spin–orbit coupling, which lowers free atoms of Tl, Pb, Bi and Po, the cohesive energy is too high.", "The formation energy is relative to fcc Al, rhombohedral Bi and grey As.", "Our list of phases has no other structure of this formula, so none was compared.", "Without spin–orbit coupling, the gap in r²SCAN+rVV10 of a compound of Pb, Bi or Po can be far wider than the real one, as it is in PbTe and Bi₂Te₃.", "With spin–orbit coupling a gap in r²SCAN+rVV10 is usually too narrow, so it needn't be nearer the real one than the gap without."], "values": {"formation_energy_eV_per_atom": -0.26, "energy_above_hull_meV_per_atom": 44, "cohesive_energy_eV_per_atom": 3.53, "band_gap_eV": 1.21, "gap_is_direct": true, "least_direct_gap_eV": 1.21, "density_g_per_cm3": 5.23, "volume_Å3_per_atom": 26.84, "magnetic_order": "none", "formation_energy_with_spin_orbit_eV_per_atom": -0.24, "band_gap_with_spin_orbit_eV": 0.91, "least_direct_gap_with_spin_orbit_eV": 0.91, "dimensions_of_bonding": 3, "is_polar": false, "nearest_neighbours_Å": {"Al–As": 2.48, "Al–Bi": 2.72}, "neighbours": {"Al": "2 As at 2.48 Å and 2 Bi at 2.72 Å", "Bi": "4 Al at 2.72 Å [tetrahedron, angles 107 to 114°]", "As": "4 Al at 2.48 Å [AsAl₄ tetrahedron]"}, "shortest_distances_of_other_pairs_Å": {"Al–Al": 3.96}, "lowest_mixture_of_other_formulas": [{"formula": "AlAs", "space_group": "F-43m", "share_of_atoms": 0.5, "formation_energy_eV_per_atom": -0.608, "structure_is_from": "the Materials Project"}, {"formula": "Al", "share_of_atoms": 0.25}, {"formula": "Bi", "share_of_atoms": 0.25}], "energy_above_that_mixture_meV_per_atom": 44}, "structure": {"cell": {"a": 6.004, "c": 11.914}, "sites": [["Al", "8d", 0.2852, 0.25, 0.125], ["Bi", "4a", 0, 0, 0], ["As", "4b", 0, 0, 0.5]], "relaxed_in": "r²SCAN+rVV10", "before_relaxation": {"source": "a calculated one from the Alexandria database", "space_group": "I-42d", "cell": {"a": 6.094, "c": 12.078}, "sites": [["Al", "8d", 0.286, 0.25, 0.125], ["Bi", "4a", 0, 0, 0], ["As", "4b", 0, 0, 0.5]]}}, "notes_on_the_results": {"notes": ["No moments survive from a start with parallel spins.", "The band gap is direct, at Γ."]}, "run_times": {"relaxation_and_ground_state": ["The learned potential PET-MAD, first guess at the structure, which DFT may not use (8 atoms): 17 s on 4 vCPUs (AMD EPYC).", "Our DFT code, r²SCAN+rVV10 single point, 3 runs (8 atoms): from 6 s (32 k-points) to 8 s (200 k-points) on 4 vCPUs (AMD EPYC), summing to 22 s.", "Our DFT code, r²SCAN+rVV10 relaxation (8 atoms, 75 k-points, 5 steps): 9 s on 4 vCPUs (AMD EPYC).", "Our DFT code, r²SCAN+rVV10 single point with band energies, 3 runs (8 atoms, 75 k-points): from 8 s (bands at 20 k-points) to 12 s (bands at 49 k-points) on 4 vCPUs (AMD EPYC), summing to 28 s.", "Our DFT code, r²SCAN+rVV10+SOC single point with band energies (8 atoms, 32 k-points, bands at 9 k-points): 16 s on 4 vCPUs (AMD EPYC).", "Our DFT code, r²SCAN+rVV10+SOC single point with band energies (8 atoms, 32 k-points, with a search for the band edges over many further k-points): 6 s on 16 vCPUs (AMD EPYC).", "Together these used 7.7 vCPU-minutes."]}}